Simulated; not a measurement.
{"formula": "La2CuAuAl6", "space_group": "P4mm", "property": "relaxed structure and formation energy", "method": {"name": "r²SCAN", "program": "our DFT code", "known_error": "On alloys and other crystals with few anions or none in our tests, it missed measured formation enthalpies by 0.05 eV per atom and volumes by 1.5% on average. Its competing phases and elements may have used one too. Put on one zero, their energies agreed within 0.13 meV per atom in nine of ten, but about one magnetic run in fifty ended in another state."}, "notes": ["A learned potential took the relaxation's first steps, and DFT finished it. No distortion of lower symmetry was looked for, except any that an order of spins or orbitals brings, so the crystal may be unstable against one.", "The values with spin–orbit coupling rest on a further run, with no atom moved. All the others leave it out. In our tests on six compounds, our DFT code and VASP differed by 0.01 eV per atom on average in the coupling's effect on the formation energy.", "The hull is built from a list of measured and predicted phases of these elements, in the same method. Most of those were relaxed by a learned potential and then loosely by DFT, which in a few left the potential's cell as it was.", "In our tests the cohesive energies of 22 transition metals missed by 0.4 eV per atom on average, and a compound carries its elements' errors in proportion.", "The states at the Fermi level are averaged over about 0.1 eV.", "A label such as La1 counts that element's sites, in the structure's order.", "The formation energy is relative to double hcp La, fcc Cu, fcc Au and fcc Al.", "Our list of phases has no other structure of this formula, so none was compared.", "The relaxed crystal is itself among the listed phases, one from the Materials Project."], "structure": {"cell": {"a": 4.328, "c": 10.797}, "sites": [["La", "1a", 0, 0, 0], ["La", "1b", 0.5, 0.5, 0.4919], ["Cu", "1a", 0, 0, 0.3568], ["Au", "1b", 0.5, 0.5, 0.8604], ["Al", "1a", 0, 0, 0.5816], ["Al", "1b", 0.5, 0.5, 0.0936], ["Al", "2c", 0.5, 0, 0.2451], ["Al", "2c", 0.5, 0, 0.7344]], "relaxed_in": "r²SCAN", "before_relaxation": {"source": "a calculated one from the Materials Project", "space_group": "P4mm", "cell": {"a": 4.344, "c": 10.859}, "sites": [["La", "1a", 0, 0, 0], ["La", "1b", 0.5, 0.5, 0.4927], ["Cu", "1a", 0, 0, 0.3592], ["Au", "1b", 0.5, 0.5, 0.8621], ["Al", "1a", 0, 0, 0.5827], ["Al", "1b", 0.5, 0.5, 0.0947], ["Al", "2c", 0.5, 0, 0.2459], ["Al", "2c", 0.5, 0, 0.7348]]}}, "values": {"formation_energy_eV_per_atom": -0.615, "energy_above_hull_meV_per_atom": 2, "cohesive_energy_eV_per_atom": 4.29, "band_gap_eV": 0.0, "states_at_fermi_level_per_eV_per_atom": 0.25, "unenhanced_sommerfeld_coefficient_mJ_per_K2_per_mol_of_atoms": 0.58, "density_g_per_cm3": 5.75, "volume_Å3_per_atom": 20.23, "magnetic_order": "none", "formation_energy_with_spin_orbit_eV_per_atom": -0.627, "band_gap_with_spin_orbit_eV": 0.0, "states_at_fermi_level_with_spin_orbit_per_eV_per_atom": 0.25, "dimensions_of_bonding": 3, "is_polar": true, "nearest_neighbours_Å": {"Cu–Al": 2.43, "Au–Al": 2.52, "La–Al": 3.21}, "neighbours": {"La1": "12 Al (4 at 3.22, 4 at 3.42 and 4 at 3.59 Å) and 4 Au at 3.41 Å", "La2": "12 Al (4 at 3.21, 4 at 3.40 and 4 at 3.43 Å) and 4 Cu at 3.39 Å", "Cu": "5 Al (1 at 2.43 and 4 at 2.48 Å) and 4 La at 3.39 Å", "Au": "5 Al (1 at 2.52 and 4 at 2.56 Å) and 4 La at 3.41 Å", "Al1": "1 Cu at 2.43 Å, 4 Al at 2.72 Å and 4 La at 3.21 Å", "Al2": "1 Au at 2.52 Å, 4 Al at 2.71 Å and 4 La at 3.22 Å", "Al3": "2 Cu at 2.48 Å, 6 Al (2 at 2.71 and 4 at 3.06 Å) and 4 La (2 at 3.42 and 2 at 3.43 Å) [distorted cuboctahedron]", "Al4": "2 Au at 2.56 Å, 6 Al (2 at 2.72 and 4 at 3.06 Å) and 4 La (2 at 3.40 and 2 at 3.59 Å) [distorted cuboctahedron]"}, "lowest_mixture_of_other_formulas": [{"formula": "LaAuAl3", "space_group": "I4mm", "share_of_atoms": 0.5, "formation_energy_eV_per_atom": -0.721, "structure_is_from": "the Materials Project"}, {"formula": "LaCuAl3", "space_group": "I4mm", "share_of_atoms": 0.5, "formation_energy_eV_per_atom": -0.513, "structure_is_from": "the Materials Project"}], "energy_above_that_mixture_meV_per_atom": 2}, "notes_on_the_results": {"notes": ["No lower state came from starting with parallel spins."]}, "run_times": {"relaxation_and_ground_state": ["The learned potential PET-MAD, first guess at the structure, which DFT may not use (10 atoms): 13 s on 4 vCPUs (AMD EPYC).", "Our DFT code, r²SCAN single point, 5 runs (10 atoms): from 12 s (192 k-points, light settings) to 27 s (192 k-points, spin-polarised, light settings) on 4 vCPUs (AMD EPYC), summing to 1.7 min.", "Our DFT code, r²SCAN relaxation, 2 runs (10 atoms): 11 s (196 k-points, 6 steps) and 15 s (432 k-points, 5 steps) on 16 vCPUs (AMD EPYC).", "Our DFT code, r²SCAN single point with band energies (10 atoms, 256 k-points, bands at 121 k-points): 14 s on 16 vCPUs (AMD EPYC).", "Our DFT code, r²SCAN single point with density of states (10 atoms, 147 k-points, 1,176-point k-mesh for the density of states): 10 s on 16 vCPUs (AMD EPYC).", "Our DFT code, r²SCAN+SOC single point with density of states (10 atoms, 147 k-points, 1,176-point k-mesh for the density of states): 39 s on 16 vCPUs (AMD EPYC).", "Together these used 31 vCPU-minutes."]}}